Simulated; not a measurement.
{"formula": "BaFe2AsP", "space_group": "I4mm", "property": "plasma frequency and Fermi velocity", "method": {"name": "r²SCAN", "program": "The DFT code and BoltzTraP2 26.3.1", "known_error": "In our tests on 28 metals, its plasma frequencies missed the measured ones by 13% in the median and were mostly too high, most of all in the magnets Fe and FeSn, at 1.7 and 2.6 times the measured."}, "notes": ["BoltzTraP2 interpolated the bands from 1197 irreducible k-points. The sums over the Fermi surface are at 300 K, without spin–orbit coupling, averaged over magnetic domains. The plasma frequency is Drude's, unscreened. All electrons are taken to have one mean free path λ, which isn't calculated. Correlations that make electrons heavier are left out.", "These are the figures of the magnetic order that is given, and can change much with that order.", "The remaining notes are on the crystal's structure and ground state.", "r²SCAN puts the magnetic metals Cr, Fe and Co too low in energy beside many of their compounds, so one that has been made can seem unstable, most of all where that element is among its competing phases.", "In square sheets of Fe in tetrahedra, r²SCAN gives moments that are too large, and often a gap. Real crystals with such sheets are mostly metals, with smaller moments or, as in FeSe and LiFeAs, no magnetic order.", "r²SCAN can give a metal moments that are too large, or that the real one lacks, and can choose the wrong order."], "caution": "Some of these results are doubtful; see the notes after them.", "values": {"plasma_frequency_eV": 1.05, "rms_fermi_velocity_1e5_m_per_s": 2.87, "resistivity_times_mean_free_path_1e-16_ohm_m2": 133, "lowest_plasma_frequency_eV": 1.04, "highest_plasma_frequency_eV": 1.07, "resistivity_times_mean_free_path_along_best_axis_1e-16_ohm_m2": 124, "resistivity_times_mean_free_path_along_worst_axis_1e-16_ohm_m2": 158}, "structure": {"cell": {"a": 3.97, "c": 12.964}, "sites": [["Ba", "2a", 0, 0, 0], ["Fe", "4b", 0, 0.5, 0.2421], ["As", "2a", 0, 0, 0.3505], ["P", "2a", 0, 0, 0.6482]], "relaxed_in": "r²SCAN", "starting_structure": "a calculated one from the Open Quantum Materials Database"}, "ground_state": {"method": "r²SCAN", "program": "dft", "energy_above_hull_meV_per_atom": 5, "magnetic_order": "antiferromagnetic"}, "notes_on_the_results": {"notes": ["The plasma frequency is 1.04 eV in the ab plane and 1.07 along c, with a root mean square of 1.05. On their own k-mesh, these sums have 0.10 states per eV and atom at the Fermi level.", "The resistivity times λ is 124 × 10⁻¹⁶ Ω m² in the ab plane and 158 along c, with a harmonic mean of 133.", "In this method it has few carriers, whose number rests on a slight overlap of the bands, so these figures are only rough.", "The remaining notes are on the crystal's structure and ground state.", "In its magnetic order, a distortion strains the crystal by up to 2.1%, which is averaged out in the structure that is given."]}, "run_times": {"this_property": ["r²SCAN single point with band energies, 8 runs (10 atoms, 480 k-points, spin-polarised): from 28 s (bands at 80 k-points) to 63 s (bands at 320 k-points) on 16 vCPUs (AMD EPYC), summing to 7.1 min.", "BoltzTraP2, band interpolation and Boltzmann transport, 4 runs (10 atoms, 8 bands): from 4 s (80 irreducible k-points) to 8 s (1,197 irreducible k-points) on 4 vCPUs (Intel Xeon), summing to 21 s.", "Together these used 1.9 vCPU-hours."]}}